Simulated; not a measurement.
{"material": "amorphous Si₆₈Mg₂₆B₆ oxynitride with 45% N", "nominal_atomic_percent": {"B": 2.5, "Mg": 10.85, "N": 26.22, "O": 32.04, "Si": 28.38}, "how_its_cells_were_made": "The learned potential PET-MAD-S 1.6 cooled 6 melts of about 101 atoms (starting temperature 3900 to 4300 K) at 110 to 120 K/ps, with its pressure corrected to DFT's, to 45% of their starting temperature, and then to 300 K in a few ps. VASP, in r²SCAN+rVV10 without spin, then relaxed each glass's atoms and volume at 0 K. Springs kept the hot anions from pairing. So fast a quench leaves more disorder than a real glass has, and the composition may really crystallise or unmix.", "cell": "Number 1 of 6. One cell's values scatter about the glass's.", "atoms_in_the_cell": {"B": 3, "Mg": 11, "N": 27, "O": 33, "Si": 29}, "structure": {"method": "A learned potential's quench, last relaxed in r²SCAN+rVV10 by our DFT code.", "cubic_cell_side_angstrom": 10.699, "positions_angstrom": {"B": [[5.46, 1.0, 0.64], [8.21, 4.32, 4.89], [0.41, 1.9, 5.85]], "Mg": [[4.5, 4.15, 8.78], [7.12, 3.78, 0.03], [3.23, 5.73, 6.67], [9.3, 6.28, 7.17], [5.85, 9.71, 9.16], [5.95, 3.7, 6.04], [6.67, 5.33, 2.96], [5.95, 6.89, 7.13], [8.72, 8.52, 8.8], [2.26, 8.35, 1.87], [8.16, 2.53, 2.3]], "N": [[7.08, 5.72, 10.28], [9.77, 0.63, 0.66], [10.12, 2.06, 6.89], [0.54, 7.44, 3.61], [4.42, 1.87, 1.15], [0.42, 10.23, 3.35], [5.38, 7.7, 9.01], [6.86, 0.84, 1.03], [0.84, 8.36, 0.27], [10.55, 5.52, 0.26], [4.06, 6.04, 10.32], [1.89, 0.33, 10.64], [7.47, 3.02, 7.22], [0.93, 0.53, 5.97], [0.18, 4.72, 3.07], [8.72, 3.4, 3.94], [6.12, 7.31, 1.26], [7.83, 7.77, 7.04], [8.44, 6.01, 2.2], [9.38, 4.61, 5.89], [9.07, 3.59, 0.83], [4.72, 10.27, 5.4], [10.41, 7.19, 8.7], [0.54, 2.79, 9.91], [6.13, 0.56, 7.92], [2.36, 6.33, 1.95], [2.48, 8.96, 4.76]], "O": [[4.8, 0.23, 10.35], [0.76, 7.52, 6.39], [4.35, 4.62, 1.92], [6.44, 3.47, 2.05], [5.4, 1.82, 5.7], [9.43, 9.85, 7.14], [3.26, 8.79, 10.02], [6.71, 9.29, 2.73], [5.89, 2.96, 9.42], [1.45, 9.29, 8.37], [8.49, 0.62, 2.99], [4.97, 7.82, 3.87], [2.88, 0.84, 4.05], [2.47, 4.32, 8.25], [6.97, 4.91, 4.87], [8.1, 1.74, 9.51], [4.05, 9.14, 1.88], [8.89, 7.64, 0.02], [0.72, 2.83, 4.9], [4.26, 7.57, 6.27], [3.19, 2.22, 9.39], [4.99, 5.03, 7.12], [9.49, 4.28, 8.61], [9.19, 8.66, 4.81], [7.75, 9.84, 9.84], [10.57, 0.39, 8.91], [5.78, 0.92, 3.36], [2.55, 6.99, 8.22], [9.33, 9.04, 2.17], [2.47, 4.09, 0.26], [2.17, 6.04, 4.77], [7.34, 10.31, 5.67], [4.32, 2.81, 3.77]], "Si": [[8.16, 0.5, 10.56], [0.35, 1.13, 10.27], [7.77, 6.72, 0.84], [6.83, 2.02, 8.42], [4.48, 1.17, 4.41], [10.03, 4.03, 10.17], [1.74, 9.4, 10.02], [1.7, 10.54, 4.55], [1.36, 5.94, 3.18], [6.94, 0.14, 2.63], [1.08, 7.76, 7.96], [3.23, 5.32, 0.97], [9.08, 3.4, 7.21], [10.47, 7.15, 10.42], [4.84, 3.11, 2.27], [3.73, 7.42, 9.31], [9.69, 4.97, 1.74], [5.97, 0.32, 6.29], [1.55, 7.58, 4.97], [10.25, 3.88, 4.44], [4.2, 8.69, 5.1], [8.32, 9.08, 6.12], [10.14, 8.68, 3.53], [9.84, 10.61, 2.22], [3.42, 1.16, 10.6], [10.45, 0.41, 7.28], [2.06, 3.44, 9.51], [5.36, 8.41, 2.38], [5.7, 6.66, 10.38]]}}, "density": {"method": "The volume that VASP's r²SCAN+rVV10 gave after the learned potential's quench.", "known_error": "It was 4% from the measured density (root mean square) in 45 oxide glasses and dense films.", "g_per_cm3": 2.74}, "thermal_conductivity": {"method": "Calculated by the harmonic theory of Allen and Feldman, in r²SCAN+rVV10 without spin, by our plane-wave PAW DFT code. That relaxed the cell's atoms again at its volume, to 0.003 eV/Å, and found its force constants by perturbation theory, at 500 eV and Γ. They were interpolated to 4×4×4 wavevectors, with the long-ranged forces of the Born charges. A mode's diffusivity sums its couplings to the others by the heat flux, and we gave that sum's delta function a Gaussian's standard deviation of 1.6 meV, which is four spacings of the lower half of the modes. The modes have Bose–Einstein statistics, and the structure is frozen at every temperature. Anharmonicity, the long free paths of sound waves, any electrons' heat and a film's interfaces are left out.", "known_error": "It usually reads low, and it failed its check on films. For about 55 bulk oxide glasses at room temperature, it gave a median 0.8 of the measured value, and 0.65 to 1.1 for eight in ten. About a quarter of those were measured as diffusivities, which we multiplied by our own heat capacities. For 19 oxide and nitride films the median was 0.8 too, but that range was 0.5 to 1.6, and it predicted the changes between one laboratory's films no better than assuming none. In–Zn and In–Ga–Zn oxides read 0.45 to 0.75, and no oxide of Hf or Zr could be checked. Other temperatures are nearly unchecked, and the cold values can be much lower still, as Si₃N₄'s was at 100 K.", "at_300_k_w_per_m_k": 1.08, "along_x_y_and_z_at_300_k_w_per_m_k": [1.16, 1.02, 1.06], "by_temperature_w_per_m_k": {"100 K": 0.454, "150 K": 0.689, "200 K": 0.862, "250 K": 0.988, "300 K": 1.08, "400 K": 1.21, "500 K": 1.28, "600 K": 1.33}}, "dielectric_response": {"method": "Perturbation theory in r²SCAN+rVV10 by our DFT code, on a shifted 2×2×2 mesh, with the ions' part from the harmonic modes at Γ. One soft mode can dominate that part in a cell.", "known_error": "These weren't themselves checked against measurements. In 356 oxide cells both constants were a median 2% above those of a method in VASP, whose static constant erred by about 25% against measured oxides. That one was 1.6 to 1.8 times too high for five of nine films with much La or Zr, and only 0.4 to 0.6 of the four highest measured constants, those of Nb₂O₅, SrTa₂O₆, LaLuO₃ and a bismuth borate.", "electronic_dielectric_constant": 3.08, "static_dielectric_constant": 8.0, "mean_born_charges_e": {"B": 1.79, "Mg": 2.06, "N": -2.14, "O": -1.84, "Si": 3.13}}, "run_times": ["r²SCAN+rVV10 relaxation, perturbation theory with a field and Allen–Feldman sums in our DFT code (103 atoms): 395 s on 16 vCPUs (AMD EPYC)."]}